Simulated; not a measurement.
{"formula": "RbI", "space_group": "Fm-3m", "property": "a first look at the mean thermal expansion and, from orthorhombic up, each axis's", "method": {"name": "quasi-harmonic phonons in a learned potential, starting from the crystal as relaxed in r²SCAN+rVV10", "program": "the learned potential PET-MAD", "settings": {"potential": "PET-MAD"}, "run_in": "PET-MAD", "by_quantity": ["bulk modulus: PET-MAD, Reuss's bound at 300 K, on a structure that the potential relaxed and DFT didn't", "Grüneisen parameter, linear thermal expansion: PET-MAD, quasi-harmonic to first order, on a structure that the potential relaxed and DFT didn't, at 300 K", "heat capacity: PET-MAD, quasi-harmonic to first order, at constant pressure, on a structure that the potential relaxed and DFT didn't, at 300 K"], "in_general": "The potential, not DFT, relaxes the crystal, whose phonons are calculated with it pulled and pushed. Grüneisen's relation gives the expansion, at the volume of 0 K. A potential's phonons can change erratically with strain. Which axis expands most is often wrong. The potential gives the forces and stresses. Our own scripts relax the crystal and take its compliance and force constants by finite differences, phonopy interpolates those, and the scripts sum over the modes.", "caveats": ["This first-order formula was chosen here over the full quasi-harmonic one because it matched measured expansions better, and this crystal may have been among those compared."]}, "values": {"mean_linear_thermal_expansion_at_300_K_by_a_learned_potential_in_10⁻⁶/K": 33.3, "mean_linear_thermal_expansion_from_300_to_1000_K_by_a_learned_potential_in_10⁻⁶/K": null, "mean_Grüneisen_parameter_at_300_K_by_a_learned_potential": 1.23, "thermal_pressure_coefficient_at_300_K_by_a_learned_potential_in_MPa/K": 0.99, "Reuss_bulk_modulus_at_300_K_by_a_learned_potential_in_GPa": "8.8 (and 10.1 at 0 K without vibrations)", "heat_capacity_at_constant_pressure_at_300_K_by_a_learned_potential_in_J/(K·mol_of_atoms)": 25.7, "thermal_expansion_along_a_at_300_K_by_a_learned_potential_in_10⁻⁶/K": 33.3, "thermal_expansion_along_b_at_300_K_by_a_learned_potential_in_10⁻⁶/K": 33.3, "thermal_expansion_along_c_at_300_K_by_a_learned_potential_in_10⁻⁶/K": 33.3}, "structure": {"cell": {"a": 7.303}, "sites": [["Rb", "4a", 0, 0, 0], ["I", "4b", 0.5, 0.5, 0.5]], "relaxed_in": "r²SCAN+rVV10", "starting_structure": "a measured one from the Crystallography Open Database"}, "notes_on_the_results": {"notes": ["Thermal expansion, quasi-harmonic to first order, in the learned potential PET-MAD, which learned r²SCAN. The potential itself relaxed the crystal, to 50.53 Å³ per atom, and every value here is for that structure, which DFT didn't relax. The phonons are on a dense mesh, with the crystal pulled and pushed a little. It leaves out electrons, spins, defects, melting and other changes of phase, and any anharmonicity beyond the modes' shift with strain.", "At 300 K the mean linear coefficient is 33.3 × 10⁻⁶/K. The mean coefficient is 30.8 at 100 K, 32.9 at 200 K, 33.4 at 400 K and 33.5 at 500 K. By 700 K its mean length has changed by over 1.7%, beyond which this first-order theory isn't trusted. At face value, and if the crystal stays solid, it gives an average of 33.5 from 300 to 1000 K, which isn't counted as a result. The modes and the stiffness are kept as at 0 K, so a real crystal's coefficient usually rises further when hot.", "At 300 K the coefficient is the mean Grüneisen parameter, 1.23, times the heat capacity, 0.81 J/(K cm³), over three times the bulk modulus, 9.9 GPa by Reuss's bound, all at the volume that zero-point motion gives at 0 K. The first two multiply to the thermal pressure coefficient, by which the pressure rises at fixed volume: 0.99 MPa/K.", "The lowest third of the modes, at 36 cm⁻¹ on average and with 66% of their kinetic energy on I, have a Grüneisen parameter of 0.18, and add 1.6 × 10⁻⁶/K to the mean coefficient. For the middle third (61 cm⁻¹, 54% on I) those are 1.62 and 14.6, and for the highest (80 cm⁻¹, 70% on Rb) 1.89 and 17.1.", "Zero-point motion changes the static crystal's volume by +0.51%, and warming to 300 K by a further +2.58%. That takes the bulk modulus from the static crystal's 10.1 GPa to 8.8. The heat capacity at 300 K is 24.8 J/(K·mol of atoms) at constant volume, and 25.7 at constant pressure."]}, "run_times": {"this_calculation": ["The learned potential PET-MAD, relaxation (2 atoms): 11 s on 4 vCPUs (AMD EPYC).", "The learned potential PET-MAD, relaxation, and quasi-harmonic phonons in supercells (2-atom unit cell): 19 s on 4 vCPUs (AMD EPYC).", "Together these used 2.0 vCPU-minutes."]}}